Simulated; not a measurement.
{"formula": "CaMn2P2", "space_group": "P-3m1", "property": "surface energy and band edges", "of": {"face": "(0 0 0 1)", "termination": "half a plane of Ca, with P at 1.82 Å beneath it as cut"}, "method": {"name": "r²SCAN on a slab, with HSE06 for the band edges that are marked so", "program": "dft", "known_error": "Magnets with a gap are untested, and on ten faces of other crystals ionisation energies were on average 0.8 eV too low in r²SCAN and 0.4 eV off in HSE06, and up to 1.7 and 1.1 too low."}, "notes": ["The slab was started in the crystal's magnetic order, and no other was tried at the face.", "The band edges are the crystal's own, and leave out the face's states in the gap.", "The moments are sizes, for each element's outermost atoms, however deep those lie. Each is within a sphere whose radius is about 0.4 of its atom's shortest bond, so a change in that bond at the face changes the value by that alone.", "The cut leaves half of one plane on each side, and a face that ends in a whole plane can have very different values.", "The cut breaks 21.1 Ca–P (2.95 to 2.97 Å) bonds per nm², for the two new faces together.", "The slab's atoms weren't shaken in DFT, so any distortion that orders the orbitals at the face may have been missed. In our tests with a U on six faces whose ions have a choice of orbitals, shaking lowered two surface energies, by 12 and 23%.", "The slab is bare and stoichiometric. A learned potential (PET-OMat) chose its cut and starting positions, from which r²SCAN relaxed it, with its middle held. A reconstruction may have been missed.", "The remaining notes are on the crystal's structure and ground state.", "r²SCAN can choose the wrong magnetic order, or give one to a crystal that really has none."], "caution": "Some of these results are doubtful; see the notes after them.", "values": {"surface_energy_J_per_m2": 1.28, "ionisation_energy_eV": 1.67, "electron_affinity_eV": 0.77, "ionisation_energy_hse06_eV": 1.86, "electron_affinity_hse06_eV": 0.32, "gap_at_face_eV": 0.42, "empty_surface_states_below_conduction_bottom_eV": 0.49, "tensile_surface_stress_averaged_over_directions_N_per_m": -0.6, "outer_atoms_move_out_from_slab_middle_A": {"Ca": -0.42}, "moment_within_spheres_of_topmost_atoms_μB": {"Mn": 3.82}, "their_moment_within_spheres_in_the_crystal_μB": {"Mn": 3.84}}, "structure": {"cell": {"a": 4.05, "c": 6.836}, "sites": [["Ca", "1a", 0, 0, 0], ["Mn", "2d", "1/3", "2/3", 0.3737], ["P", "2d", "1/3", "2/3", 0.734]], "relaxed_in": "r²SCAN", "starting_structure": "a calculated one from the Materials Project", "slab": {"atoms": 60, "thickness_A": 20.5, "surface_cell": {"a": 7.03, "b": 8.08, "gamma": 90.0}}}, "ground_state": {"method": "r²SCAN", "program": "dft", "energy_above_hull_meV_per_atom": 0, "magnetic_order": "antiferromagnetic"}, "notes_on_the_results": {"notes": ["The ionisation energy lies outside the usual range, so it may be wrong.", "The lowest of the face's empty states lies only 1.25 eV under the vacuum level, and so may reach well outside the face.", "Another cut of this face, which the learned potential puts about as low or lower, wasn't calculated to the end or failed a check.", "The remaining notes are on the crystal's structure and ground state.", "In its magnetic order, a distortion strains the crystal by up to 0.3% and shifts atoms by up to 0.03 Å, which is averaged out in the structure that is given.", "Without a U, the gap in r²SCAN of a compound with moments on an open d shell can be several times too narrow."]}, "run_times": {"this_property": ["The learned potential PET-OMat, first guess at the structure, which DFT may not use (20 atoms): 9 s on 4 vCPUs (Intel Xeon).", "The learned potential PET-OMat, screening and relaxations of candidate slabs, 4 runs: from 35 s (at most 96 atoms, 1 face) to 2.5 min (at most 96 atoms, 8 faces) on 16 vCPUs (Intel Xeon), summing to 6.4 min.", "r²SCAN relaxation in a fixed cell, 6 runs (spin-polarised, cell with vacuum): from 52 s (40 atoms, 9 k-points, 8 steps) to 2.2 min (120 atoms, 6 k-points, 3 steps) on 16 vCPUs (AMD EPYC), summing to 8.4 min.", "r²SCAN single point, 15 runs (spin-polarised): from 13 s (20 atoms, 80 k-points) to 4.8 min (60 atoms, 56 k-points, cell with vacuum) on 16 vCPUs (AMD EPYC), summing to 22 min.", "r²SCAN single point with band energies, 4 runs (spin-polarised): from 13 s (20 atoms, 50 k-points, bands at 1 k-point) to 6.2 min (120 atoms, 8 k-points, bands at 14 k-points, cell with vacuum) on 16 vCPUs (AMD EPYC), summing to 14 min.", "r²SCAN single point with band energies (20 atoms, 3×3×3 k-mesh, bands at 1 k-point, spin-polarised): 18 s on 4 vCPUs (AMD EPYC).", "HSE06 single point with band energies (20 atoms, 3×3×3 k-mesh, bands at 4 k-points, spin-polarised): 83 s on 16 vCPUs (AMD EPYC).", "HSE06 single point, 2 runs (40 atoms, 6 k-points, spin-polarised, cell with vacuum): 54 to 73 min each on 16 vCPUs (AMD EPYC).", "HSE06 single point (80 atoms, 4 k-points, spin-polarised, cell with vacuum): 2.0 h on 32 vCPUs (AMD EPYC).", "Together these used 111 vCPU-hours.", "These runs were for 4 cuts of its faces together."]}}